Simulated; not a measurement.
{"formula": "AcAuZn", "space_group": "P6_3/mmc", "property": "Mössbauer parameters", "of": {"nucleus": "197Au"}, "method": {"name": "r²SCAN", "program": "dft", "known_error": "Those of linear gold(I) were 11 to 38% too small, and those of square-planar gold(III) up to 1.9 mm/s off, most of all where the measured one is near zero."}, "notes": ["Spin–orbit coupling is left out, which can move the gradients at and beside Au. In our tests it moved some heavy elements' by next to nothing, and Bi's in Bi₂Se₃ by over half.", "The line was fitted to shifts from −1.47 to +2.45 mm/s, so one outside that range may be further off."], "values": {"sites": {"Au": {"isomer_shift_mm_per_s": null, "quadrupole_splitting_mm_per_s": 3.86, "Vzz_1e21_V_per_m2": 36.4, "asymmetry": 0, "Vzz_axis": "along c"}}}, "structure": {"cell": {"a": 4.655, "c": 8.136}, "sites": [["Ac", "2a", 0, 0, 0], ["Au", "2c", "1/3", "2/3", 0.25], ["Zn", "2d", "1/3", "2/3", 0.75]], "relaxed_in": "r²SCAN", "starting_structure": "a guess, made by putting other elements into another crystal's structure, and relaxing or resizing it with learned potentials"}, "ground_state": {"method": "r²SCAN", "program": "dft", "energy_above_hull_meV_per_atom": 0, "magnetic_order": "none"}, "notes_on_the_results": {"notes": ["The parameters are for atoms at rest. Velocities are for the γ ray of 77.3 keV. The splitting has the sign of eQVzz, for the ground level's tabulated quadrupole moment Q of +547 mb (Stone, IAEA, INDC(NDS)-0833, 2021).", "At Au the isomer shift comes out as +5.66 mm/s.", "By Löwdin's projections in the DFT code, Au's d orbitals hold 9.60 electrons, and dxy + dx²−y² − (dxz + dyz)/2 − dz² is −0.01, with z along the axis of Vzz. These counts move charge from anions to cations, so they compare only between sites with like neighbours, and to about 0.03 electron. A positive imbalance makes Vzz more positive, but uneven p orbitals, which aren't counted, often outweigh it.", "The isomer shift is against a source in Pt, from the density at the nucleus by a straight line that is fitted to the measured shifts of 12 sites. It misses those by nearly a fifth of their range, so the shift isn't given as a value."]}, "run_times": {"this_property": ["r²SCAN single point with electric field gradients (6 atoms, 3,000 k-points): 86 s on 4 vCPUs (Intel Xeon).", "r²SCAN single point with electric field gradients on a coarser k-mesh as a check (6 atoms, 1,568 k-points): 31 s on 4 vCPUs (Intel Xeon).", "r²SCAN single point (6 atoms, 726 k-points): 28 s on 4 vCPUs (Intel Xeon).", "Together these used 9.7 vCPU-minutes."]}}